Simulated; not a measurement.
{"series": "Ions by the loss of OCH2CF3 from MCl3(OCH2CF3), in the gas", "what_changes": "the central atom, M", "about": "These values are gathered from the members' own records, and the series may have further members that aren't given here. A pair of members is compared in the methods that have both. The methods disagree on it if two put it in opposite orders, each by more than any stated margin, and it's otherwise too close to tell if one is within that margin. Signs are counted likewise. A percentage is null where the mean size is within the margin. Agreement between methods doesn't show that they're right.", "quantities": [{"quantity": "the threshold at 0 K of dissociative attachment, with the electron on what is lost, in eV", "methods_and_checks": ["A threshold is the least energy that an electron has to bring for the parts at rest, with no barrier or resonance calculated, and a negative one means that the step gives out energy. Single points in PySCF, in a triple-zeta basis with diffuse functions (quadruple zeta for CCSD(T)), on ωB97X-D3(BJ) structures, with a shared spin–orbit shift and, unless the value is vertical, zero-point energy. A member may never have been made. Each ion has the lowest form that any start reached. Other isomers weren't searched for, and may lie lower. Thresholds of attachment aren't checked against measurements."], "members": [{"member": "e⁻ + TiCl3(OCH2CF3) → TiCl3 + OCH2CF3⁻", "ωB97M-V": 1.33, "PBE0-D3(BJ)": 1.51, "r²SCAN-D4": 1.76, "B2GP-PLYP-D3(BJ)": 1.75}, {"member": "e⁻ + ZrCl3(OCH2CF3) → ZrCl3 + OCH2CF3⁻", "ωB97M-V": 2.5, "PBE0-D3(BJ)": 2.5, "r²SCAN-D4": 2.47, "B2GP-PLYP-D3(BJ)": 2.63}, {"member": "e⁻ + HfCl3(OCH2CF3) → HfCl3 + OCH2CF3⁻", "ωB97M-V": 2.92, "PBE0-D3(BJ)": 2.86, "r²SCAN-D4": 2.84, "B2GP-PLYP-D3(BJ)": 3.01}, {"member": "e⁻ + SiCl3(OCH2CF3) → SiCl3 + OCH2CF3⁻", "ωB97M-V": 2.58, "PBE0-D3(BJ)": 2.38, "r²SCAN-D4": 2.3, "B2GP-PLYP-D3(BJ)": 2.53}, {"member": "e⁻ + GeCl3(OCH2CF3) → GeCl3 + OCH2CF3⁻", "ωB97M-V": 1.15, "PBE0-D3(BJ)": 1.08, "r²SCAN-D4": 1.0, "B2GP-PLYP-D3(BJ)": 1.24}, {"member": "e⁻ + SnCl3(OCH2CF3) → SnCl3 + OCH2CF3⁻", "ωB97M-V": 0.69, "PBE0-D3(BJ)": 0.59, "r²SCAN-D4": 0.53, "B2GP-PLYP-D3(BJ)": 0.7}], "agreement": {"margin": 0.05, "all methods": {"on_each_member's_sign": {"agree": 6, "disagree": 0}, "on_each_pair's_order": {"agree": 14, "disagree": 1}}, "PBE0-D3(BJ) against ωB97M-V": {"on_each_member's_sign": {"agree": 6, "disagree": 0}, "on_each_pair's_order": {"agree": 14, "disagree": 1}, "mean_difference": -0.0417, "mean_absolute_difference_as_percent_of_the_mean_size": 5.5, "mean_absolute_difference_in_changes_between_members_as_percent_of_their_mean_size": 13.3}, "r²SCAN-D4 against ωB97M-V": {"on_each_member's_sign": {"agree": 6, "disagree": 0}, "on_each_pair's_order": {"agree": 14, "disagree": 1}, "mean_difference": -0.045, "mean_absolute_difference_as_percent_of_the_mean_size": 10.1, "mean_absolute_difference_in_changes_between_members_as_percent_of_their_mean_size": 24.1}, "B2GP-PLYP-D3(BJ) against ωB97M-V": {"on_each_member's_sign": {"agree": 6, "disagree": 0}, "on_each_pair's_order": {"agree": 14, "disagree": 1}, "mean_difference": 0.115, "mean_absolute_difference_as_percent_of_the_mean_size": 7.1, "mean_absolute_difference_in_changes_between_members_as_percent_of_their_mean_size": 16.3}}}, {"quantity": "the threshold at 0 K of dissociative ionisation, in eV", "methods_and_checks": ["A threshold is the least energy that an electron has to bring for the parts at rest, with no barrier or resonance calculated, and a negative one means that the step gives out energy. Single points in PySCF, in a triple-zeta basis with diffuse functions (quadruple zeta for CCSD(T)), on ωB97X-D3(BJ) structures, with a shared spin–orbit shift and, unless the value is vertical, zero-point energy. A member may never have been made. Each ion has the lowest form that any start reached. Other isomers weren't searched for, and may lie lower. The check that follows covers only the members that are marked as within it. On 16 measured thresholds of dissociative ionisation (of halomethanes, three hydrides and three carbonyls), ωB97M-V is off by a mean of 0.25 eV (2.1%), which passes the limit of 3% that was set beforehand, as do its trends."], "members": [{"member": "e⁻ + TiCl3(OCH2CF3) → TiCl3⁺ + OCH2CF3 + 2 e⁻", "ωB97M-V": 12.96, "PBE0-D3(BJ)": 12.82, "r²SCAN-D4": 12.8, "B2GP-PLYP-D3(BJ)": 13.0}, {"member": "e⁻ + ZrCl3(OCH2CF3) → ZrCl3⁺ + OCH2CF3 + 2 e⁻", "ωB97M-V": 12.84, "PBE0-D3(BJ)": 12.64, "r²SCAN-D4": 12.61, "B2GP-PLYP-D3(BJ)": 12.95}, {"member": "e⁻ + HfCl3(OCH2CF3) → HfCl3⁺ + OCH2CF3 + 2 e⁻", "ωB97M-V": 13.15, "PBE0-D3(BJ)": 12.95, "r²SCAN-D4": 12.98, "B2GP-PLYP-D3(BJ)": 13.25}, {"member": "e⁻ + SiCl3(OCH2CF3) → SiCl3⁺ + OCH2CF3 + 2 e⁻", "ωB97M-V": 12.79, "PBE0-D3(BJ)": 12.66, "r²SCAN-D4": 12.64, "B2GP-PLYP-D3(BJ)": 12.85}, {"member": "e⁻ + GeCl3(OCH2CF3) → GeCl3⁺ + OCH2CF3 + 2 e⁻", "ωB97M-V": 12.1, "PBE0-D3(BJ)": 11.94, "r²SCAN-D4": 11.96, "B2GP-PLYP-D3(BJ)": 12.19}, {"member": "e⁻ + SnCl3(OCH2CF3) → SnCl3⁺ + OCH2CF3 + 2 e⁻", "ωB97M-V": 11.81, "PBE0-D3(BJ)": 11.62, "r²SCAN-D4": 11.68, "B2GP-PLYP-D3(BJ)": 11.87}], "agreement": {"margin": 0.05, "all methods": {"on_each_member's_sign": {"agree": 6, "disagree": 0}, "on_each_pair's_order": {"agree": 13, "disagree": 0, "too_close_to_tell": 2}}, "PBE0-D3(BJ) against ωB97M-V": {"on_each_member's_sign": {"agree": 6, "disagree": 0}, "on_each_pair's_order": {"agree": 14, "disagree": 0, "too_close_to_tell": 1}, "mean_difference": -0.17, "mean_absolute_difference_as_percent_of_the_mean_size": 1.3, "mean_absolute_difference_in_changes_between_members_as_percent_of_their_mean_size": 6.0}, "r²SCAN-D4 against ωB97M-V": {"on_each_member's_sign": {"agree": 6, "disagree": 0}, "on_each_pair's_order": {"agree": 14, "disagree": 0, "too_close_to_tell": 1}, "mean_difference": -0.163, "mean_absolute_difference_as_percent_of_the_mean_size": 1.3, "mean_absolute_difference_in_changes_between_members_as_percent_of_their_mean_size": 6.4}, "B2GP-PLYP-D3(BJ) against ωB97M-V": {"on_each_member's_sign": {"agree": 6, "disagree": 0}, "on_each_pair's_order": {"agree": 13, "disagree": 0, "too_close_to_tell": 2}, "mean_difference": 0.0767, "mean_absolute_difference_as_percent_of_the_mean_size": 0.6, "mean_absolute_difference_in_changes_between_members_as_percent_of_their_mean_size": 5.4}}}, {"quantity": "the threshold at 0 K of dissociative attachment, with the electron on what remains, in eV", "methods_and_checks": ["A threshold is the least energy that an electron has to bring for the parts at rest, with no barrier or resonance calculated, and a negative one means that the step gives out energy. Single points in PySCF, in a triple-zeta basis with diffuse functions (quadruple zeta for CCSD(T)), on ωB97X-D3(BJ) structures, with a shared spin–orbit shift and, unless the value is vertical, zero-point energy. A member may never have been made. Each ion has the lowest form that any start reached. Other isomers weren't searched for, and may lie lower. Thresholds of attachment aren't checked against measurements."], "members": [{"member": "e⁻ + TiCl3(OCH2CF3) → TiCl3⁻ + OCH2CF3", "ωB97M-V": 1.6, "PBE0-D3(BJ)": 1.8, "r²SCAN-D4": 2.29, "B2GP-PLYP-D3(BJ)": 2.24}, {"member": "e⁻ + ZrCl3(OCH2CF3) → ZrCl3⁻ + OCH2CF3", "note": "The methods disagree on the spin of ZrCl3⁻: the triplet is lower in PBE0-D3(BJ), by up to 0.02 eV. The relaxed ZrCl3⁻ is taken as the singlet in every method. In the reference determinant of B2GP-PLYP-D3(BJ), ZrCl3⁻ is a mixture of spins (⟨S²⟩ is 0.62, against 0.00 for a pure singlet), which makes B2GP-PLYP-D3(BJ) less sure.", "ωB97M-V": 3.53, "PBE0-D3(BJ)": 3.54, "r²SCAN-D4": 3.55, "B2GP-PLYP-D3(BJ)": 3.82}, {"member": "e⁻ + HfCl3(OCH2CF3) → HfCl3⁻ + OCH2CF3", "ωB97M-V": 4.03, "PBE0-D3(BJ)": 4.0, "r²SCAN-D4": 4.1, "B2GP-PLYP-D3(BJ)": 4.17}, {"member": "e⁻ + SiCl3(OCH2CF3) → SiCl3⁻ + OCH2CF3", "ωB97M-V": 2.01, "PBE0-D3(BJ)": 1.92, "r²SCAN-D4": 1.97, "B2GP-PLYP-D3(BJ)": 2.18}, {"member": "e⁻ + GeCl3(OCH2CF3) → GeCl3⁻ + OCH2CF3", "ωB97M-V": -0.27, "PBE0-D3(BJ)": -0.33, "r²SCAN-D4": -0.35, "B2GP-PLYP-D3(BJ)": -0.08}, {"member": "e⁻ + SnCl3(OCH2CF3) → SnCl3⁻ + OCH2CF3", "ωB97M-V": -0.95, "PBE0-D3(BJ)": -1.07, "r²SCAN-D4": -1.07, "B2GP-PLYP-D3(BJ)": -0.94}], "agreement": {"margin": 0.05, "all methods": {"on_each_member's_sign": {"agree": 6, "disagree": 0}, "on_each_pair's_order": {"agree": 14, "disagree": 1}}, "PBE0-D3(BJ) against ωB97M-V": {"on_each_member's_sign": {"agree": 6, "disagree": 0}, "on_each_pair's_order": {"agree": 15, "disagree": 0}, "mean_difference": -0.015, "mean_absolute_difference_as_percent_of_the_mean_size": 4.1, "mean_absolute_difference_in_changes_between_members_as_percent_of_their_mean_size": 5.3}, "r²SCAN-D4 against ωB97M-V": {"on_each_member's_sign": {"agree": 6, "disagree": 0}, "on_each_pair's_order": {"agree": 14, "disagree": 1}, "mean_difference": 0.09, "mean_absolute_difference_as_percent_of_the_mean_size": 8.2, "mean_absolute_difference_in_changes_between_members_as_percent_of_their_mean_size": 12.4}, "B2GP-PLYP-D3(BJ) against ωB97M-V": {"on_each_member's_sign": {"agree": 6, "disagree": 0}, "on_each_pair's_order": {"agree": 14, "disagree": 1}, "mean_difference": 0.24, "mean_absolute_difference_as_percent_of_the_mean_size": 11.6, "mean_absolute_difference_in_changes_between_members_as_percent_of_their_mean_size": 9.9}}}]}